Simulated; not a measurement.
{"formula": "Y2Ir4ZnSi3", "space_group": "P-4m2", "property": "relaxed structure and formation energy", "method": {"name": "r²SCAN", "program": "our DFT code", "known_error": "On alloys and other crystals with few anions or none in our tests, it missed measured formation enthalpies by 0.05 eV per atom and volumes by 1.5% on average. Its competing phases and elements may have used any of our builds. Put on one zero, their energies agreed within 0.13 meV per atom in nine of ten, but about one magnetic run in fifty ended in another state."}, "notes": ["A learned potential took the relaxation's first steps, and DFT finished it. No distortion of lower symmetry was looked for, except any that an order of spins or orbitals brings, so the crystal may be unstable against one.", "The values with spin–orbit coupling rest on a further run, with no atom moved. All the others leave it out. In our tests on six compounds, our DFT code and VASP differed by 0.01 eV per atom on average in the coupling's effect on the formation energy.", "The hull is built from a list of measured and predicted phases of these elements, in the same method. Most of those were relaxed by a learned potential and then loosely by DFT, which in a few left the potential's cell as it was.", "In our tests the cohesive energies of 22 transition metals missed by 0.4 eV per atom on average, and a compound carries its elements' errors in proportion.", "The states at the Fermi level are averaged over about 0.1 eV.", "A label such as Ir1 counts that element's sites, in the structure's order.", "The formation energy is relative to hcp Y (ferromagnetic in r²SCAN, unlike the real metal; the moments lower that metal by about 40 meV per Y atom), fcc Ir, hcp Zn and diamond Si.", "Our list of phases has no other structure of this formula, so none was compared."], "structure": {"cell": {"a": 4.101, "c": 9.961}, "sites": [["Y", "2g", 0, 0.5, 0.2514], ["Ir", "1a", 0, 0, 0], ["Ir", "1b", 0.5, 0.5, 0], ["Ir", "2g", 0, 0.5, 0.637], ["Zn", "1c", 0.5, 0.5, 0.5], ["Si", "1d", 0, 0, 0.5], ["Si", "2g", 0, 0.5, 0.8719]], "relaxed_in": "r²SCAN", "before_relaxation": {"source": "a calculated one from the Alexandria database", "space_group": "P-4m2", "cell": {"a": 4.128, "c": 10.041}, "sites": [["Y", "2g", 0, 0.5, 0.251], ["Ir", "1a", 0, 0, 0], ["Ir", "1b", 0.5, 0.5, 0], ["Ir", "2g", 0, 0.5, 0.6377], ["Zn", "1c", 0.5, 0.5, 0.5], ["Si", "1d", 0, 0, 0.5], ["Si", "2g", 0, 0.5, 0.8716]]}}, "values": {"formation_energy_eV_per_atom": -1.035, "energy_above_hull_meV_per_atom": 13, "cohesive_energy_eV_per_atom": 6.26, "band_gap_eV": 0.0, "states_at_fermi_level_per_eV_per_atom": 0.65, "unenhanced_sommerfeld_coefficient_mJ_per_K2_per_mol_of_atoms": 1.53, "density_g_per_cm3": 10.87, "volume_Å3_per_atom": 16.75, "magnetic_order": "none", "formation_energy_with_spin_orbit_eV_per_atom": -1.021, "band_gap_with_spin_orbit_eV": 0.0, "states_at_fermi_level_with_spin_orbit_per_eV_per_atom": 0.57, "dimensions_of_bonding": 3, "is_polar": false, "nearest_neighbours_Å": {"Ir–Si": 2.34, "Ir–Zn": 2.46, "Y–Ir": 3.11}, "neighbours": {"Y": "8 Ir (4 at 3.11 and 4 at 3.24 Å), 6 Si (4 at 3.15 and 2 at 3.22 Å) and 2 Zn at 3.22 Å [1 more Si at 3.78 Å]", "Ir1 and Ir2": "4 Si at 2.42 Å, 4 Ir at 2.90 Å and 4 Y at 3.24 Å", "Ir3": "3 Si (1 at 2.34 and 2 at 2.46 Å), 2 Zn at 2.46 Å and 4 Y at 3.11 Å", "Zn": "4 Ir at 2.46 Å, 4 Si at 2.90 Å and 4 Y at 3.22 Å [distorted cuboctahedron]", "Si1": "4 Ir at 2.46 Å, 4 Zn at 2.90 Å and 4 Y at 3.22 Å [distorted cuboctahedron]", "Si2": "5 Ir (1 at 2.34 and 4 at 2.42 Å) and 4 Y at 3.15 Å"}, "shortest_distances_of_other_pairs_Å": {"Si–Si": 3.86}, "lowest_mixture_of_other_formulas": [{"formula": "YIr2Si2", "space_group": "I4/mmm", "share_of_atoms": 0.562, "formation_energy_eV_per_atom": -1.175, "structure_is_from": "the Materials Project"}, {"formula": "YIr2Si", "space_group": "I4_1/amd", "share_of_atoms": 0.3, "formation_energy_eV_per_atom": -1.115, "structure_is_by_analogy": true}, {"formula": "YIrZn4", "space_group": "F-43m", "share_of_atoms": 0.075, "formation_energy_eV_per_atom": -0.487, "structure_is_from": "Alexandria"}, {"formula": "IrZn4", "space_group": "C2/c", "share_of_atoms": 0.062, "formation_energy_eV_per_atom": -0.25, "structure_is_by_analogy": true}], "energy_above_that_mixture_meV_per_atom": 13}, "notes_on_the_results": {"notes": ["No lower state came from starting with parallel or opposed spins."]}, "run_times": {"relaxation_and_ground_state": ["The learned potential PET-MAD, first guess at the structure, which DFT may not use (10 atoms): 18 s on 4 vCPUs (AMD EPYC).", "Our DFT code, r²SCAN single point, 10 runs: from 9 s (10 atoms, 64 k-points, spin-polarised) to 49 s (20 atoms, 98 k-points, spin-polarised, light settings) on 4 vCPUs (AMD EPYC), summing to 3.8 min.", "Our DFT code, r²SCAN single point, 2 runs (20 atoms, 108 k-points, spin-polarised, light settings): 24 to 29 s each on 16 vCPUs (AMD EPYC).", "Our DFT code, r²SCAN relaxation, 2 runs (10 atoms, 5 steps): 14 s (256 k-points) and 15 s (576 k-points) on 16 vCPUs (AMD EPYC).", "Our DFT code, r²SCAN single point with band energies (10 atoms, 256 k-points, bands at 148 k-points): 13 s on 16 vCPUs (AMD EPYC).", "Our DFT code, r²SCAN single point with density of states (10 atoms, 147 k-points, 1,176-point k-mesh for the density of states): 11 s on 4 vCPUs (AMD EPYC).", "Our DFT code, r²SCAN+SOC single point with density of states (10 atoms, 147 k-points, 1,176-point k-mesh for the density of states): 26 s on 16 vCPUs (AMD EPYC).", "Together these used 49 vCPU-minutes."]}}